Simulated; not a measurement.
{"formula": "CsSr2BiO5", "space_group": "Immm", "property": "spin–orbit splittings at the band edges", "method": {"name": "r²SCAN with spin–orbit coupling", "program": "dft", "known_error": "In our tests on 11 semiconductors with no atom heavier than tellurium, r²SCAN's split-off energies were typically 5% under the measured ones (in Carrier and Wei, arXiv:cond-mat/0403409), while its gaps are usually too narrow, and its spin splittings have had only one test against measurement (Sakano et al., arXiv:1205.3005)."}, "notes": ["The bands, and so the gap, were made self-consistent with spin–orbit coupling, with no atom moved.", "The crystal has an inversion, which with time reversal keeps every level twofold, so no band's spins are split.", "Coordinates of k are in the reciprocal axes of the conventional cell.", "The remaining notes are on the crystal's structure and ground state.", "The gap in r²SCAN is typically 20 to 30% too narrow, by our tests."], "structure": {"cell": {"a": 4.277, "b": 6.462, "c": 11.492}, "sites": [["Cs", "2a", 0, 0, 0], ["Sr", "4j", 0.5, 0, 0.2765], ["Bi", "2c", 0.5, 0.5, 0], ["O", "2d", 0.5, 0, 0.5], ["O", "8l", 0, 0.2145, 0.3622]], "relaxed_in": "r²SCAN", "starting_structure": "a guess, made by putting other elements into another crystal's structure, and relaxing or resizing it with learned potentials"}, "values": {"r²SCAN_gap_without_the_coupling_eV": 1.78, "r²SCAN_gap_with_the_coupling_eV": 1.82, "valence_top_at": "zone-boundary point k = (0.5, 0, 0.5)", "conduction_bottom_at": "Γ", "valence_spin_splitting_meV": 0, "valence_spin_splitting_coefficient_α_eV_Å": 0, "conduction_spin_splitting_meV": 0, "conduction_spin_splitting_coefficient_α_eV_Å": 0}, "ground_state": {"method": "r²SCAN", "program": "dft", "energy_above_hull_meV_per_atom": 0, "magnetic_order": "none"}, "notes_on_the_results": {"notes": ["Without the coupling, neither edge is a threefold level that lies clear of the other bands, so no split-off energy is given."]}, "run_times": {"this_property": ["r²SCAN+SOC single point with band energies (9 atoms, 72 k-points, with a search for the band edges over many further k-points): 7 s on 16 vCPUs (AMD EPYC)."]}}